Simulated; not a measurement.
{"formula": "Cu2MgSnTe4", "space_group": "I-42m", "property": "band gap", "method": {"name": "HSE06, without phonons or spin–orbit coupling, but for the values that name the coupling", "program": "dft", "known_error": "In our tests on 80 compounds of Cu or Ag, HSE06 missed the measured gap by 0.35 eV on average, and was usually too narrow."}, "notes": ["The change that spin–orbit coupling makes to the gap is from HSE06 made self-consistent with it.", "Coordinates of k are in the reciprocal axes of the conventional cell.", "The remaining notes are on the crystal's structure and ground state.", "The ground state's two gaps alone don't show whether spin–orbit coupling has inverted the bands."], "structure": {"cell": {"a": 6.199, "c": 12.294}, "sites": [["Cu", "4d", 0, 0.5, 0.25], ["Mg", "2a", 0, 0, 0], ["Sn", "2b", 0, 0, 0.5], ["Te", "8i", 0.2497, 0.2497, 0.1406]], "relaxed_in": "r²SCAN+rVV10", "starting_structure": "a calculated one from the Open Quantum Materials Database"}, "values": {"band_gap_eV": 0.93, "gap_type": "direct", "valence_top_at": "Γ", "conduction_bottom_at": "Γ", "least_direct_gap_eV": 0.93, "band_gap_with_spin_orbit_eV": 0.71, "least_direct_gap_with_spin_orbit_eV": 0.71}, "ground_state": {"method": "r²SCAN+rVV10", "program": "dft", "energy_above_hull_meV_per_atom": 28, "band_gap_eV": 0.4, "band_gap_with_spin_orbit_eV": 0.23, "magnetic_order": "none"}, "notes_on_the_results": {"notes": ["The conduction bands are as low at the zone-boundary point k = (0.5, 0.5, 0), to within 0.01 eV."]}, "run_times": {"this_property": ["HSE06 single point with band energies (8 atoms, 75 k-points, bands at 2 k-points): 72 s on 16 vCPUs (Intel Xeon).", "HSE06 single point (8 atoms, 75 k-points): 34 s on 16 vCPUs (AMD EPYC).", "HSE06+SOC single point with band energies, 2 runs (8 atoms, 75 k-points): 3.4 min (bands at 2 k-points) and 3.6 min (bands at 3 k-points) on 32 vCPUs (AMD EPYC).", "Together these used 4.2 vCPU-hours."]}}